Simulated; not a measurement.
{"formula": "MgIr", "space_group": "Pm-3m", "property": "Mössbauer parameters", "of": {"nucleus": "193Ir"}, "method": {"name": "r²SCAN", "program": "dft", "known_error": "In our tests its isomer shifts missed 7 measured ones by 0.12 mm/s on average, of a range of 2.5, but none was in an alloy."}, "notes": ["The parameters are for atoms at rest. They are calculated with harder PAW data than usual. Velocities are for the γ ray of 73 keV.", "The isomer shift is against Ir metal, from the density at the nucleus by a straight line that is fitted to the measured shifts of 7 sites. So few sites make the known error itself unsure, and five of them are complex ions, which we calculated in salts of our own choice.", "The values leave out spin–orbit coupling."], "caution": "The crystal's structure or ground state is in some doubt; see the notes after the results.", "values": {"sites": {"Ir": {"isomer_shift_mm_per_s": -0.19, "quadrupole_splitting_mm_per_s": 0}}}, "structure": {"cell": {"a": 3.09}, "sites": [["Mg", "1a", 0, 0, 0], ["Ir", "1b", 0.5, 0.5, 0.5]], "relaxed_in": "r²SCAN", "starting_structure": "a calculated one from the Open Quantum Materials Database"}, "ground_state": {"method": "r²SCAN", "program": "dft", "energy_above_hull_meV_per_atom": 107, "magnetic_order": "none"}, "notes_on_the_results": {"notes": ["By Löwdin's projections, Ir's d orbitals hold 8.56 electrons. These counts move charge from anions to cations, so they compare only between sites with like neighbours, and to about 0.03 electron.", "The remaining notes are on the crystal's structure and ground state.", "The crystal lies 107 meV per atom above another structure of this formula, one from the Materials Project in space group Cmce."]}, "run_times": {"this_property": ["r²SCAN single point with electric field gradients, 2 runs (2 atoms, 800 eV cutoff): 14 s (13,500 k-points) and 31 s (37,044 k-points) on 4 vCPUs (Intel Xeon).", "r²SCAN single point (2 atoms, 6,750 k-points): 6 s on 4 vCPUs (Intel Xeon).", "Together these used 3.4 vCPU-minutes."]}}